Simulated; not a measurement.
{"formula": "Ti5Au2Si2", "space_group": "Cmce", "property": "Mössbauer parameters", "of": {"nucleus": "197Au"}, "method": {"name": "r²SCAN", "program": "dft", "known_error": "Those of linear gold(I) were 11 to 38% too small, and those of square-planar gold(III) up to 1.9 mm/s off, most of all where the measured one is near zero."}, "notes": ["Spin–orbit coupling is left out, which can move the gradients at and beside Au. In our tests it moved some heavy elements' by next to nothing, and Bi's in Bi₂Se₃ by over half.", "Where the asymmetry is near 1, the signs and Vzz's axis say little.", "The line was fitted to shifts from −1.47 to +2.45 mm/s, so one outside that range may be further off."], "values": {"sites": {"Au": {"isomer_shift_mm_per_s": null, "quadrupole_splitting_mm_per_s": -2.42, "Vzz_1e21_V_per_m2": -20.2, "asymmetry": 0.9, "Vzz_axis": "along a"}}}, "structure": {"cell": {"a": 13.925, "b": 6.487, "c": 6.549}, "sites": [["Ti", "4a", 0, 0, 0], ["Ti", "16g", 0.1245, 0.1794, 0.3309], ["Au", "8d", 0.2172, 0, 0], ["Si", "8f", 0, 0.1262, 0.6285]], "relaxed_in": "r²SCAN", "starting_structure": "a calculated one from the Alexandria database"}, "ground_state": {"method": "r²SCAN", "program": "dft", "energy_above_hull_meV_per_atom": 87, "magnetic_order": "none"}, "notes_on_the_results": {"notes": ["The parameters are for atoms at rest. Velocities are for the γ ray of 77.3 keV. The splitting has the sign of eQVzz, for the ground level's tabulated quadrupole moment Q of +547 mb (Stone, IAEA, INDC(NDS)-0833, 2021).", "At Au the isomer shift comes out as +6.45 mm/s.", "By Löwdin's projections in the DFT code, Au's d orbitals hold 9.53 electrons, and dxy + dx²−y² − (dxz + dyz)/2 − dz² is +0.04, with z along the axis of Vzz. These counts move charge from anions to cations, so they compare only between sites with like neighbours, and to about 0.03 electron. A positive imbalance makes Vzz more positive, but uneven p orbitals, which aren't counted, often outweigh it.", "The isomer shift is against a source in Pt, from the density at the nucleus by a straight line that is fitted to the measured shifts of 12 sites. It misses those by nearly a fifth of their range, so the shift isn't given as a value."]}, "run_times": {"this_property": ["r²SCAN single point with electric field gradients (18 atoms, 600 k-points): 84 s on 4 vCPUs (Intel Xeon).", "r²SCAN single point with electric field gradients on a coarser k-mesh as a check (18 atoms, 320 k-points): 89 s on 4 vCPUs (Intel Xeon).", "r²SCAN single point (18 atoms, 320 k-points): 38 s on 16 vCPUs (Intel Xeon).", "Together these used 22 vCPU-minutes."]}}